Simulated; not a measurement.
{"formula": "NbFeRh14", "space_group": "P4/mmm", "property": "electric field gradients and quadrupole couplings", "method": {"name": "r²SCAN", "program": "dft", "known_error": "In our tests on 74 crystals, none a known magnet or with a U, 83 quadrupole couplings lay typically 10% from the measured ones, but small ones can be far off, and in four salts with nearly degenerate d orbitals Fe's Mössbauer splittings were mostly 1.6 to 3 times too large."}, "notes": ["The gradients are for atoms at rest. Vzz is the tensor's principal value of largest size. A coupling is the size of eQVzz/h, for the isotope's tabulated quadrupole moment Q (Stone, IAEA, INDC(NDS)-0833, 2021). A site's number counts its element's sites in the structure's order.", "The gradients are those of the magnetic state, whose order, uneven filling of the orbitals or slight distortion can give a site a gradient or an asymmetry that the structure's symmetry forbids. Where it makes a site's atoms differ, the largest is given. An NQR line leaves out the hyperfine field of that order, which would split it.", "The remaining notes are on the crystal's structure and ground state.", "r²SCAN puts the magnetic metals Cr, Fe and Co too low in energy beside many of their compounds, so one that has been made can seem unstable, most of all where that element is among its competing phases.", "r²SCAN can give a metal moments that are too large, or that the real one lacks, and can choose the wrong order."], "caution": "Some of these results are doubtful; see the notes after them.", "structure": {"cell": {"a": 5.391, "c": 7.636}, "sites": [["Nb", "1a", 0, 0, 0], ["Fe", "1c", 0.5, 0.5, 0], ["Rh", "1b", 0, 0, 0.5], ["Rh", "1d", 0.5, 0.5, 0.5], ["Rh", "2e", 0, 0.5, 0.5], ["Rh", "2f", 0, 0.5, 0], ["Rh", "8r", 0.2511, 0.2511, 0.25]], "relaxed_in": "r²SCAN", "starting_structure": "a calculated one from the Alexandria database"}, "values": {"sites": {"Nb": {"Vzz_1e21_V_per_m2": -1.95, "asymmetry": 0.0, "Vzz_axis": "along c", "isotope": "93Nb", "quadrupole_coupling_size_MHz": 15.1, "highest_NQR_line_MHz": 2.52}, "Fe": {"Vzz_1e21_V_per_m2": -0.71, "asymmetry": 0.0}, "Rh1": {"Vzz_1e21_V_per_m2": null}, "Rh2": {"Vzz_1e21_V_per_m2": null}, "Rh3": {"Vzz_1e21_V_per_m2": null}, "Rh4": {"Vzz_1e21_V_per_m2": 5.03, "asymmetry": 0.01}, "Rh5": {"Vzz_1e21_V_per_m2": null}}}, "ground_state": {"method": "r²SCAN", "program": "dft", "energy_above_hull_meV_per_atom": 31, "magnetic_order": "antiferromagnetic"}, "notes_on_the_results": {"notes": ["In 10²¹ V/m², Vzz comes out as −0.8 (asymmetry 0.00) at Rh1, −0.33 (asymmetry 0.00) at Rh2, +0.28 (asymmetry 0.06) at Rh3 and +0.64 (asymmetry 0.56) at Rh5. That isn't given as a value, since it changes much with the k-points.", "By Löwdin's projections, Nb's d orbitals hold 4.11 electrons, and dxy + dx²−y² − (dxz + dyz)/2 − dz² is −0.06, with z along the axis of Vzz. These counts move charge from anions to cations, so they compare only between sites with like neighbours, and to about 0.03 electron. A positive imbalance makes Vzz more positive, but uneven p orbitals, which aren't counted, often outweigh it.", "At Fe and Rh4, a coarser mesh of k-points may change the gradient by up to a quarter, or by 0.04 × 10²¹ V/m² where it is small."]}, "run_times": {"this_property": ["r²SCAN single point with electric field gradients, 2 runs (32 atoms, spin-polarised): 2.1 min (250 k-points) and 2.2 min (128 k-points) on 16 vCPUs (Intel Xeon).", "r²SCAN single point (32 atoms, 360 k-points, spin-polarised): 5.3 min on 16 vCPUs (Intel Xeon).", "Together these used 2.6 vCPU-hours."]}}